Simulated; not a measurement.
{"formula": "Ba2Gd(BO3)2Cl", "space_group": "P2_1/m", "property": "magnetic ordering temperature, exchange couplings and magnons", "method": {"name": "r²SCAN fit to collinear orders' energies, with a classical Monte Carlo", "program": "The DFT code and UppASD 6.0.2", "known_error": "Our tests had too few crystals with such spins to give its error."}, "notes": ["The couplings are from the energies of collinear orders, with the relaxed crystal held. 14 runs were made, in cells of up to 48 atoms. The k-meshes have 12 to 24 points.", "The Curie–Weiss temperature is much rougher than an ordering temperature, and can have the wrong sign where couplings compete.", "A coupling's neighbours are the number of such pairs that an atom of its first site has, on average.", "With the same couplings, quantum spins S would have mean-field and Curie–Weiss temperatures (S + 1)/S times as large as these classical ones.", "The model leaves out the spins' dipolar energy, which matters where they order at a few kelvin.", "The remaining notes are on the crystal's structure and ground state.", "The gap in r²SCAN is typically 20 to 30% too narrow, by our tests.", "r²SCAN can choose the wrong magnetic order, or give one to a crystal that really has none."], "caution": "Some of these results are doubtful; see the notes after them.", "values": {"neel_temperature_K": 0.62, "mean_field_temperature_K": 3.0, "curie_weiss_temperature_K": -3.8, "model_keeps_the_order": true, "magnon_bandwidth_meV": 0.19, "fastest_magnon_speed_km_per_s": 0.075, "mean_spins_with_what_they_induce_μB": {"Gd": 7.0}, "chief_couplings": [{"pair": "Gd–Gd", "distance_Å": 3.79, "neighbours": 2, "spins": "opposed", "J_meV": -0.41}, {"pair": "Gd–Gd", "distance_Å": 5.34, "neighbours": 2, "spins": "parallel", "J_meV": -0.05}, {"pair": "Gd–Gd", "distance_Å": 5.76, "neighbours": 2, "spins": "opposed", "J_meV": -0.03}]}, "structure": {"cell": {"a": 6.478, "b": 5.336, "c": 11.384, "beta": 95.91}, "sites": [["Ba", "2e", 0.0939, 0.25, 0.2084], ["Ba", "2e", 0.3413, 0.25, 0.5735], ["Gd", "2e", 0.3461, 0.25, 0.9114], ["B", "2e", 0.6249, 0.25, 0.2778], ["B", "2e", 0.7894, 0.25, 0.9246], ["O", "2e", 0.4748, 0.25, 0.3545], ["O", "2e", 0.9902, 0.25, 0.9023], ["O", "4f", 0.2893, 0.5292, 0.7584], ["O", "4f", 0.3227, 0.5306, 0.0673], ["Cl", "2e", 0.8497, 0.25, 0.5848]], "relaxed_in": "r²SCAN", "starting_structure": "a calculated one from the Materials Project"}, "ground_state": {"method": "r²SCAN", "program": "dft", "energy_above_hull_meV_per_atom": 0, "magnetic_order": "antiferromagnetic"}, "notes_on_the_results": {"notes": ["They are fitted to E = −Σ J e·e over pairs of unit vectors, so a positive J favours parallel spins. There are 5 couplings, out to 10.1 Å, which take in those of longer bonds. Of the couplings, 2 are too small to tell from none, and taken as none. The fit misses the energies by 0.00 meV per spin, where those energies span 0.87 meV per spin.", "All of one atom's couplings add up to: Gd +0.78 meV. In such a sum each counts as positive where it favours this order. In the model, parallel spins lie 0.87 meV per spin above this order, with the structure held.", "In the model this order is stable against every small turn, so no spiral, canting or other order lies lower.", "In one direction its order has next to no stiffness, since its layers or chains are hardly coupled or since couplings cancel, and a lone layer or chain of such spins never quite orders. So the Monte Carlo's figure is only an estimate: the temperature at which the order spreads across the finite sample that was simulated, or across one of its layers. Whether and where the real crystal orders would depend on its anisotropy and on quantum fluctuations, which are left out.", "The magnons are from linear spin-wave theory without anisotropy. The long waves' speed in the slowest direction couldn't be settled."]}, "run_times": {"this_property": ["r²SCAN single point, 2 runs (24 atoms, 24 k-points, spin-polarised): 27 to 43 s each on 4 vCPUs (AMD EPYC).", "r²SCAN single point, 12 runs (48 atoms, spin-polarised): from 17 s to 25 s (both of those: 12 k-points) on 16 vCPUs (AMD EPYC), summing to 4.0 min.", "UppASD, classical Heisenberg Monte Carlo temperature scan with the model's ground state and spin waves (2 spins and 6 couplings per cell, supercells of some thousands of spins): 20 s on 16 vCPUs (Intel Xeon).", "Together these used 74 vCPU-minutes."]}}